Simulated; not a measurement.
{"material": "Cr(110) on Ti-ended Ti₅Si₃(0001) (Mn₅Si₃ structure)", "family": "metal films on silicides and a germanide", "design": {"metal": "Cr(110)", "substrate": "Ti5Si3(0001):Ti"}, "interface": "Cr(110) on Ti-ended Ti₅Si₃(0001) (Mn₅Si₃ structure)", "metal_structure": "bcc", "model": "A clean film on a clean face, at 0 K. It is strained to a common cell with at least six of its atoms to a layer, and never to a smaller one or a multiple of that, even where the two lattices match, so it usually meets the face at many different sites. The work of adhesion is the work to part them, or twice the metal's surface energy if that is less. The contact angle follows from it by the Young–Dupré equation.", "method": "r²SCAN+rVV10 with PAW at 450 eV, in our DFT code. The learned potential PET-MAD searched for the face's reconstruction and the film's placing, and DFT relaxed the lowest that it found, with the ceramic's lower half held and the film's outer layers rigid. There is no dipole correction. Each material's crystal and surface energy, and an insulator's band edges, were calculated once beforehand, and aren't among this design's timed runs.", "check_against_measurements": {"summary": "No measurement of wetting was found for these crystals, so the values are unchecked. On insulating oxides and halides, the same method's changes were 0.73 J/m² off, against 0.84 for predicting none.", "properties": {}}, "known_limit": "The work to part is the strained film's, while the metal's surface energy is the unstrained one. The contact angle, the cap on the work of adhesion and any interface energy therefore mix the two, and may be biased where the strain changes the film's area by over 5%, as it does in this cell. The size of that bias wasn't calculated.", "warnings": ["This face's ending names its highest atoms, or an ionic crystal's highest cation, which needn't make up its whole outer plane.", "This method makes chromium far too magnetic, with 2.4 to 2.8 μB inside test films and a lattice constant of 2.945 Å in our DFT code, and 2.7 μB and 2.950 Å for the crystal in VASP, against a measured 0.62 μB and 2.884 Å (as quoted by Harris-Lee et al. 2021, arXiv:2103.02532). Held nonmagnetic, in cells of other strains, its surface energy was a quarter higher, and its work to part about 0.1 J/m² higher on three oxides and 1.0 higher on one nitride. So its values needn't be real chromium's.", "The pair was screened for reactions by a potential with no spin, which can miss this metal's."], "caution": "Some of these results are doubtful; see the notes after them.", "work_of_adhesion_J_per_m2": 2.75, "work_to_part_J_per_m2": 2.75, "work_to_part_before_sides_relax_J_per_m2": 3.86, "work_to_part_by_PET_MAD_J_per_m2": 3.72, "given_back_as_sides_relax_J_per_m2": {"film": 0.85, "ceramic": 0.26}, "contact_angle_degrees": 97, "metal_surface_energy_J_per_m2": 3.13, "ceramic_surface_energy_mean_of_both_faces_J_per_m2": 2.35, "first_layer_above_highest_ceramic_atom_angstrom": 1.04, "first_layer_to_nearest_ceramic_atom": {"Cr–Ti": {"least_angstrom": 2.16, "mean_angstrom": 2.6, "film_atoms": 22, "film_atoms_near_the_least": 9, "near_means_within_angstrom": 0.35}, "Cr–Si": {"least_angstrom": 2.51, "mean_angstrom": 3.0, "film_atoms": 22, "film_atoms_near_the_least": 11, "near_means_within_angstrom": 0.35}}, "in_the_top_angstrom_of_a_cell_of_the_bare_face": "2 Ti", "area_angstrom2": 143.5, "film_principal_strains": [0.0649, -0.0013], "angle_as_laid_between_film_shortest_in_plane_bond_and_face_shortest_repeat_degrees": 19.1, "k_mesh": [4, 2, 1], "crystals": ["Ti₅Si₃ is indexed in P63/mcm, with a = 7.432 Å, c = 5.100 Å, as DFT relaxed it. It started from the Crystallography Open Database's entry 1541130, which PET-MAD relaxed first."], "structure_relaxed_by_PET_MAD": {"cell_angstrom": [[-3.716, 6.436, 0.0], [-14.864, -12.872, 0.0], [0.0, 0.0, 27.133]], "elements": ["Ti", "Ti", "Ti", "Ti", "Ti", "Ti", "Ti", "Ti", "Ti", "Si", "Si", "Si", "Si", "Si", "Si", "Si", "Si", "Si", "Ti", "Ti", "Ti", "Ti", "Ti", "Ti", "Ti", "Ti", "Ti", "Ti", "Ti", "Ti", "Ti", "Ti", "Ti", "Si", "Si", "Si", "Si", "Si", "Si", "Si", "Si", "Si", "Ti", "Ti", "Ti", "Ti", "Ti", "Ti", "Ti", "Ti", "Ti", "Ti", "Ti", "Ti", "Ti", "Ti", "Ti", "Si", "Si", "Si", "Si", "Si", "Si", "Si", "Si", "Si", "Ti", "Ti", "Ti", "Ti", "Ti", "Ti", "Ti", "Ti", "Ti", "Ti", "Ti", "Ti", "Ti", "Ti", "Ti", "Si", "Si", "Si", "Si", "Si", "Si", "Si", "Si", "Si", "Ti", "Ti", "Ti", "Ti", "Ti", "Ti", "Cr", "Cr", "Cr", "Cr", "Cr", "Cr", "Cr", "Cr", "Cr", "Cr", "Cr", "Cr", "Cr", "Cr", "Cr", "Cr", "Cr", "Cr", "Cr", "Cr", "Cr", "Cr", "Cr", "Cr", "Cr", "Cr", "Cr", "Cr", "Cr", "Cr", "Cr", "Cr", "Cr", "Cr", "Cr", "Cr", "Cr", "Cr", "Cr", "Cr", "Cr", "Cr", "Cr", "Cr", "Cr", "Cr", "Cr", "Cr", "Cr", "Cr", "Cr", "Cr", "Cr", "Cr", "Cr", "Cr", "Cr", "Cr", "Cr", "Cr", "Cr", "Cr", "Cr", "Cr", "Cr", "Cr", "Cr", "Cr", "Cr", "Cr", "Cr", "Cr", "Cr", "Cr", "Cr", "Cr", "Cr", "Cr", "Cr", "Cr", "Cr", "Cr", "Cr", "Cr", "Cr", "Cr", "Cr", "Cr"], "positions_angstrom": [[-16.707, -6.435, 5.673], [-5.559, 0.001, 5.673], [-9.275, -6.435, 5.673], [-12.084, -8.059, 5.672], [-4.653, 4.814, 5.672], [-8.369, -1.622, 5.672], [-12.084, -4.812, 5.672], [-15.8, -11.248, 5.672], [-8.368, 1.624, 5.672], [-14.02, -6.435, 5.5], [-2.872, 0.001, 5.5], [-10.304, 0.001, 5.5], [-13.426, -10.383, 5.5], [-5.994, 2.489, 5.5], [-9.71, -3.947, 5.5], [-13.426, -2.487, 5.503], [-17.142, -8.924, 5.503], [-5.994, -2.487, 5.503], [-14.863, -4.291, 6.614], [-3.716, 2.146, 6.614], [-7.431, -4.291, 6.614], [-14.862, -8.58, 6.614], [-3.714, -2.144, 6.614], [-11.146, -2.144, 6.614], [-12.982, -6.435, 8.087], [-1.835, 0.001, 8.087], [-9.267, 0.001, 8.087], [-13.945, -11.282, 8.088], [-6.514, 1.591, 8.088], [-10.23, -4.845, 8.088], [-10.229, -8.026, 8.089], [-17.661, -8.026, 8.089], [-6.513, -1.59, 8.089], [-15.634, -6.436, 8.052], [-4.486, 0.0, 8.052], [-8.202, -6.436, 8.052], [-12.62, -8.986, 8.053], [-5.188, 3.886, 8.053], [-8.904, -2.55, 8.053], [-12.62, -3.885, 8.052], [-16.336, -10.321, 8.052], [-5.188, -3.885, 8.052], [-14.864, -8.581, 9.327], [-3.716, -2.145, 9.327], [-11.148, -2.145, 9.327], [-14.864, -4.291, 9.327], [-3.716, 2.145, 9.327], [-7.432, -4.291, 9.327], [-16.723, -6.46, 10.614], [-5.574, 0.026, 10.647], [-9.358, -6.454, 10.505], [-12.068, -8.088, 10.625], [-4.626, 4.848, 10.608], [-8.361, -1.565, 10.6], [-12.076, -4.854, 10.592], [-0.924, 1.61, 10.663], [-8.351, 1.61, 10.576], [-14.061, -6.464, 10.609], [-2.896, 0.028, 10.596], [-10.384, 0.024, 10.67], [-13.404, -10.373, 10.642], [-5.954, 2.55, 10.681], [-9.708, -3.931, 10.522], [-13.37, -2.55, 10.641], [-2.273, 3.878, 10.669], [-5.983, -2.501, 10.65], [-14.838, -4.315, 11.862], [-3.704, 2.046, 12.003], [-7.585, -4.136, 11.879], [-14.858, -8.62, 11.884], [-3.748, -2.001, 11.884], [-10.979, -2.23, 11.888], [-12.951, -6.509, 13.119], [-1.837, -0.001, 13.299], [-9.289, 0.022, 13.248], [-13.966, -11.307, 13.307], [-6.592, 1.577, 13.262], [-10.206, -4.906, 13.179], [-10.206, -8.079, 13.196], [-2.815, 4.884, 13.239], [-6.504, -1.525, 13.354], [-15.626, -6.45, 13.177], [-4.47, 0.1, 13.706], [-8.239, -6.451, 12.83], [-12.577, -9.044, 13.288], [-5.165, 3.829, 13.097], [-8.886, -2.51, 13.801], [-12.55, -3.944, 13.168], [-1.538, 2.576, 13.356], [-5.244, -3.866, 13.016], [-14.829, -8.584, 14.406], [-3.703, -2.24, 14.275], [-11.321, -1.924, 14.302], [-14.752, -4.36, 14.322], [-3.678, 2.272, 15.045], [-7.45, -4.524, 14.257], [-12.635, -3.196, 15.795], [-15.202, -1.798, 15.588], [-16.568, -5.982, 15.617], [-17.628, -0.4, 15.837], [-19.429, -4.585, 15.646], [-21.221, -9.651, 15.983], [-23.347, -1.878, 15.424], [-23.898, -7.884, 15.88], [-25.406, -12.161, 15.957], [-26.505, -6.817, 15.614], [-13.355, 2.252, 15.766], [-9.976, -1.722, 16.022], [-12.921, -0.307, 15.645], [-14.494, -4.511, 16.381], [-15.688, 0.868, 15.507], [-16.983, -3.422, 15.818], [-18.658, -6.676, 15.479], [-20.378, -2.156, 15.83], [-21.578, -6.556, 15.831], [-23.493, -10.816, 15.562], [-24.424, -5.61, 15.69], [-26.014, -9.199, 15.927], [-11.59, -1.122, 17.68], [-14.189, 0.116, 17.585], [-16.053, -3.942, 17.797], [-16.765, 1.216, 17.806], [-18.661, -2.766, 17.577], [-20.268, -6.939, 17.651], [-17.706, -8.089, 17.617], [-22.956, -5.832, 17.64], [-24.665, -9.934, 17.669], [-22.048, -11.203, 17.675], [-27.346, -8.713, 17.754], [-14.758, 2.709, 17.662], [-13.727, -2.431, 17.679], [-19.14, -0.234, 17.7], [-16.402, -1.317, 17.633], [-18.097, -5.39, 17.681], [-19.772, -9.717, 17.701], [-20.819, -4.33, 17.584], [-22.51, -8.491, 17.697], [-24.147, -12.541, 17.729], [-25.182, -7.293, 17.703], [-12.039, 1.538, 17.693], [-12.364, -3.153, 19.55], [-15.066, -1.983, 19.55], [-16.755, -6.079, 19.55], [-17.768, -0.813, 19.55], [-19.458, -4.908, 19.55], [-21.147, -9.004, 19.55], [-22.16, -3.738, 19.55], [-23.849, -7.834, 19.55], [-25.538, -11.93, 19.55], [-26.552, -6.664, 19.55], [-13.377, 2.113, 19.55], [-10.168, -1.69, 19.55], [-12.87, -0.52, 19.55], [-14.559, -4.616, 19.55], [-15.573, 0.65, 19.55], [-17.262, -3.446, 19.55], [-18.951, -7.541, 19.55], [-19.964, -2.276, 19.55], [-21.653, -6.371, 19.55], [-23.342, -10.467, 19.55], [-24.356, -5.201, 19.55], [-26.045, -9.297, 19.55], [-11.519, -1.105, 21.633], [-14.222, 0.065, 21.633], [-15.91, -4.031, 21.633], [-16.924, 1.235, 21.633], [-18.613, -2.861, 21.633], [-20.302, -6.956, 21.633], [-17.6, -8.126, 21.633], [-23.004, -5.786, 21.633], [-24.694, -9.882, 21.633], [-21.991, -11.052, 21.633], [-27.396, -8.712, 21.633], [-14.728, 2.698, 21.633], [-13.715, -2.568, 21.633], [-19.12, -0.228, 21.633], [-16.417, -1.398, 21.633], [-18.106, -5.494, 21.633], [-19.795, -9.589, 21.633], [-20.809, -4.323, 21.633], [-22.498, -8.419, 21.633], [-24.187, -12.515, 21.633], [-25.2, -7.249, 21.633], [-12.026, 1.528, 21.633]]}, "structure_relaxed_by_DFT": {"cell_angstrom": [[-3.716, 6.436, 0.0], [-14.864, -12.872, 0.0], [0.0, 0.0, 27.133]], "elements": ["Ti", "Ti", "Ti", "Ti", "Ti", "Ti", "Ti", "Ti", "Ti", "Si", "Si", "Si", "Si", "Si", "Si", "Si", "Si", "Si", "Ti", "Ti", "Ti", "Ti", "Ti", "Ti", "Ti", "Ti", "Ti", "Ti", "Ti", "Ti", "Ti", "Ti", "Ti", "Si", "Si", "Si", "Si", "Si", "Si", "Si", "Si", "Si", "Ti", "Ti", "Ti", "Ti", "Ti", "Ti", "Ti", "Ti", "Ti", "Ti", "Ti", "Ti", "Ti", "Ti", "Ti", "Si", "Si", "Si", "Si", "Si", "Si", "Si", "Si", "Si", "Ti", "Ti", "Ti", "Ti", "Ti", "Ti", "Ti", "Ti", "Ti", "Ti", "Ti", "Ti", "Ti", "Ti", "Ti", "Si", "Si", "Si", "Si", "Si", "Si", "Si", "Si", "Si", "Ti", "Ti", "Ti", "Ti", "Ti", "Ti", "Cr", "Cr", "Cr", "Cr", "Cr", "Cr", "Cr", "Cr", "Cr", "Cr", "Cr", "Cr", "Cr", "Cr", "Cr", "Cr", "Cr", "Cr", "Cr", "Cr", "Cr", "Cr", "Cr", "Cr", "Cr", "Cr", "Cr", "Cr", "Cr", "Cr", "Cr", "Cr", "Cr", "Cr", "Cr", "Cr", "Cr", "Cr", "Cr", "Cr", "Cr", "Cr", "Cr", "Cr", "Cr", "Cr", "Cr", "Cr", "Cr", "Cr", "Cr", "Cr", "Cr", "Cr", "Cr", "Cr", "Cr", "Cr", "Cr", "Cr", "Cr", "Cr", "Cr", "Cr", "Cr", "Cr", "Cr", "Cr", "Cr", "Cr", "Cr", "Cr", "Cr", "Cr", "Cr", "Cr", "Cr", "Cr", "Cr", "Cr", "Cr", "Cr", "Cr", "Cr", "Cr", "Cr", "Cr", "Cr"], "positions_angstrom": [[-16.707, -6.435, 5.673], [-5.559, 0.001, 5.673], [-9.275, -6.435, 5.673], [-12.084, -8.059, 5.672], [-4.653, 4.814, 5.672], [-8.369, -1.622, 5.672], [-12.084, -4.812, 5.672], [-15.8, -11.248, 5.672], [-8.368, 1.624, 5.672], [-14.02, -6.435, 5.5], [-2.872, 0.001, 5.5], [-10.304, 0.001, 5.5], [-13.426, -10.383, 5.5], [-5.994, 2.489, 5.5], [-9.71, -3.947, 5.5], [-13.426, -2.487, 5.503], [-17.142, -8.924, 5.503], [-5.994, -2.487, 5.503], [-14.863, -4.291, 6.614], [-3.716, 2.146, 6.614], [-7.431, -4.291, 6.614], [-14.862, -8.58, 6.614], [-3.714, -2.144, 6.614], [-11.146, -2.144, 6.614], [-12.982, -6.435, 8.087], [-1.835, 0.001, 8.087], [-9.267, 0.001, 8.087], [-13.945, -11.282, 8.088], [-6.514, 1.591, 8.088], [-10.23, -4.845, 8.088], [-10.229, -8.026, 8.089], [-17.661, -8.026, 8.089], [-6.513, -1.59, 8.089], [-15.634, -6.436, 8.052], [-4.486, 0.0, 8.052], [-8.202, -6.436, 8.052], [-12.62, -8.986, 8.053], [-5.188, 3.886, 8.053], [-8.904, -2.55, 8.053], [-12.62, -3.885, 8.052], [-16.336, -10.321, 8.052], [-5.188, -3.885, 8.052], [-14.864, -8.581, 9.327], [-3.716, -2.145, 9.327], [-11.148, -2.145, 9.327], [-14.864, -4.291, 9.327], [-3.716, 2.145, 9.327], [-7.432, -4.291, 9.327], [-16.727, -6.457, 10.608], [-5.575, 0.022, 10.64], [-9.337, -6.461, 10.485], [-12.074, -8.068, 10.622], [-4.62, 4.839, 10.588], [-8.358, -1.561, 10.602], [-12.074, -4.859, 10.558], [-0.917, 1.6, 10.608], [-8.358, 1.622, 10.557], [-14.058, -6.45, 10.594], [-2.889, 0.013, 10.566], [-10.378, 0.022, 10.664], [-13.406, -10.366, 10.618], [-5.967, 2.545, 10.677], [-9.708, -3.936, 10.524], [-13.382, -2.551, 10.615], [-2.258, 3.878, 10.666], [-5.982, -2.495, 10.66], [-14.854, -4.301, 11.887], [-3.732, 2.029, 11.954], [-7.56, -4.155, 11.878], [-14.828, -8.587, 11.893], [-3.742, -2.009, 11.893], [-11.009, -2.215, 11.875], [-12.959, -6.468, 13.056], [-1.834, -0.006, 13.154], [-9.305, 0.02, 13.213], [-13.963, -11.286, 13.183], [-6.581, 1.608, 13.213], [-10.199, -4.886, 13.117], [-10.2, -8.065, 13.102], [-2.808, 4.89, 13.152], [-6.529, -1.529, 13.238], [-15.635, -6.435, 13.2], [-4.518, 0.083, 13.667], [-8.227, -6.44, 12.834], [-12.613, -8.996, 13.362], [-5.14, 3.838, 13.077], [-8.893, -2.487, 13.745], [-12.536, -3.942, 13.126], [-1.527, 2.56, 13.167], [-5.234, -3.866, 13.013], [-14.965, -8.621, 14.413], [-3.662, -2.233, 14.251], [-11.33, -1.942, 14.253], [-14.724, -4.304, 14.312], [-3.661, 2.281, 14.822], [-7.433, -4.503, 14.233], [-12.539, -3.12, 15.995], [-15.1, -1.838, 15.721], [-16.492, -5.961, 15.716], [-17.628, -0.53, 15.934], [-19.559, -4.498, 15.662], [-21.276, -9.538, 16.089], [-23.136, -1.838, 15.395], [-23.879, -7.922, 15.979], [-25.471, -12.126, 16.12], [-26.517, -6.79, 15.757], [-13.355, 2.272, 15.871], [-10.013, -1.664, 16.132], [-12.878, -0.324, 15.751], [-14.491, -4.578, 16.446], [-15.563, 0.888, 15.613], [-17.054, -3.498, 15.88], [-18.696, -6.571, 15.459], [-20.557, -2.176, 15.956], [-21.591, -6.544, 15.883], [-23.437, -10.73, 15.676], [-24.397, -5.49, 15.839], [-26.013, -9.227, 16.047], [-11.558, -1.115, 18.026], [-14.234, 0.122, 17.902], [-15.961, -3.977, 18.084], [-16.861, 1.257, 18.104], [-18.659, -2.795, 17.865], [-20.27, -6.97, 17.896], [-17.688, -8.022, 17.988], [-23.003, -5.855, 17.941], [-24.68, -9.93, 17.999], [-22.038, -11.2, 18.004], [-27.376, -8.713, 18.062], [-14.735, 2.729, 17.993], [-13.734, -2.457, 18.011], [-19.155, -0.245, 18.007], [-16.413, -1.358, 17.958], [-18.111, -5.398, 17.919], [-19.784, -9.693, 17.908], [-20.855, -4.327, 17.9], [-22.502, -8.492, 18.001], [-24.166, -12.536, 18.041], [-25.196, -7.282, 18.019], [-12.045, 1.538, 18.006], [-12.375, -3.152, 20.052], [-15.077, -1.982, 20.052], [-16.766, -6.078, 20.052], [-17.78, -0.812, 20.052], [-19.469, -4.908, 20.052], [-21.158, -9.003, 20.052], [-22.171, -3.738, 20.052], [-23.86, -7.833, 20.052], [-25.549, -11.929, 20.052], [-26.563, -6.663, 20.052], [-13.388, 2.114, 20.052], [-10.179, -1.69, 20.052], [-12.881, -0.52, 20.052], [-14.57, -4.615, 20.052], [-15.584, 0.651, 20.052], [-17.273, -3.445, 20.052], [-18.962, -7.541, 20.052], [-19.975, -2.275, 20.052], [-21.664, -6.37, 20.052], [-23.354, -10.466, 20.052], [-24.367, -5.2, 20.052], [-26.056, -9.296, 20.052], [-11.53, -1.105, 22.134], [-14.233, 0.066, 22.134], [-15.922, -4.03, 22.134], [-16.935, 1.236, 22.134], [-18.624, -2.86, 22.134], [-20.313, -6.956, 22.134], [-17.611, -8.126, 22.134], [-23.016, -5.785, 22.134], [-24.705, -9.881, 22.134], [-22.002, -11.051, 22.134], [-27.407, -8.711, 22.134], [-14.739, 2.699, 22.135], [-13.726, -2.567, 22.135], [-19.131, -0.227, 22.135], [-16.428, -1.397, 22.135], [-18.117, -5.493, 22.135], [-19.806, -9.589, 22.135], [-20.82, -4.323, 22.135], [-22.509, -8.418, 22.135], [-24.198, -12.514, 22.135], [-25.211, -7.248, 22.135], [-12.037, 1.528, 22.135]]}, "notes_on_the_results": {"warnings": ["The first layer's atoms have moved sideways against one another by 0.6 Å in rms, so that layer has turned or rearranged under the rest of the film, and the results are for that structure. In PET-MAD this placing takes 3.72 J/m² to part, against a median of 3.66 for all 16.", "Some of the ceramic's atoms have moments in the joined cell, so its bare slab was relaxed with spin too, from those moments. That lowered it by 0.22 J/m², with moments that ended at up to 1.10 μB. The work to part allows for this, though only roughly, since the two cells' moments needn't be arranged alike. The ceramic's surface energy doesn't.", "The ceramic's top, from which the height is taken, is at its highest Ti, and 0.37 Å above the bare face's. Of the atoms in its outer 1 Å, 1 of 6 Ti has risen by 0.37 Å, 2 of 2 Si have risen by 0.40 to 0.49 Å and 4 of 6 Ti have sunk by 0.12 to 0.21 Å. The rest have kept their heights within 0.1 Å."]}, "run_times": ["search of a film's placings with PET-MAD (184 atoms): 221 s on 16 vCPUs (AMD EPYC).", "r²SCAN+rVV10 relaxation of a slab in our DFT code, 2 runs (184 atoms): 873 to 4,959 s each on 60 vCPUs (AMD EPYC).", "r²SCAN+rVV10 relaxation of a slab in our DFT code, 6 runs (88 to 96 atoms): 80 to 4,950 s each on 16 vCPUs (AMD EPYC)."]}